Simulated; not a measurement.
{"formula": "La2CoCuC", "space_group": "P4/mmm", "property": "orbital make-up of the electronic states", "method": {"name": "r²SCAN, with Löwdin's projections of the states", "program": "our DFT code", "known_error": "In our tests on 61 crystals, our DFT code and VASP agreed within 0.05 eV on a centre and 1 point on a share nine times in ten, but another choice of orbitals often changes a share by 10 to 60% of itself, and typically moves a centre by 0.1 eV, or by 0.3 for an early metal's d and 0.7 for a metal's p."}, "notes": ["Our DFT code projects the states on free atoms' orbitals, made orthogonal by Löwdin's method, and our own script averages over energy, so counts and shares are approximate.", "A shell's centre is the mean energy of the middle 80% of its filled states, over all its element's atoms, and its marks are the means around their 10% and 90% points. Its count includes its share of the bonds, so a formally empty shell has one too.", "Energies are from the Fermi level, and states are counted down to −12 eV, or −17 for La 5d and C 2p. A shell may have gaps between its marks, so its centre is a mean and needn't be a level. Weight in a distant band can pull a mark far out, and the centre too.", "Densities of states are of both spins, and are converged to about 5%, except beside narrow peaks and in dips. Those at the Fermi level are averaged over about 0.1 eV, so beside a steep edge they take in its tail.", "The rest of the states lies in shells that aren't named, such as most elements' outer s, or in no orbital, as between the atoms. Most metals' empty p shells aren't projected on, so their neighbours' counts and shares take in part of that weight.", "The d shell of La is wide enough to take in part of the neighbours' states, so its weight in the filled states and at the Fermi level can be too high.", "The f shell of La is empty in the free atom, so its count is mixed in from other states, and its weight in the filled states and at the Fermi level depends much on the projection.", "The remaining notes are on the crystal's structure and ground state.", "r²SCAN puts the magnetic metals Cr, Fe and Co too low in energy beside many of their compounds, so one that has been made can seem unstable, most of all where that element is among its competing phases.", "r²SCAN can give a metal moments that are too large, or that the real one lacks, and can choose the wrong order."], "values": {"filled_shells": {"La 5d": {"electrons_per_atom": 2.2, "centre_eV": -2.14, "lower_mark_eV": -5.7, "upper_mark_eV": -0.4}, "La 4f": {"electrons_per_atom": 0.2, "centre_eV": -1.83, "lower_mark_eV": -4.5, "upper_mark_eV": -0.3}, "Co 3d": {"electrons_per_atom": 7.7, "centre_eV": -2.2, "lower_mark_eV": -4.3, "upper_mark_eV": -0.9}, "Cu 3d": {"electrons_per_atom": 9.7, "centre_eV": -2.92, "lower_mark_eV": -3.2, "upper_mark_eV": -2.5}, "C 2p": {"electrons_per_atom": 3.3, "centre_eV": -3.08, "lower_mark_eV": -5.2, "upper_mark_eV": -1.2}}, "states_at_the_fermi_level_per_eV_per_atom": 0.44, "mean_states_per_eV_per_atom_in_ranges_from_the_fermi_level": {"−1.5 to 0 eV": 0.72, "−0.3 to 0 eV": 0.52, "0 to 0.3 eV": 0.53, "0 to 1.5 eV": 0.87}, "shares_at_the_fermi_level_percent": {"La 5d": 49, "Co 3d": 19, "La 4f": 6, "Cu 3d": 3, "C 2p": 2, "the rest": 21}, "states_at_the_fermi_level_per_eV_per_atom_of_its_element": {"La 5d": 0.54, "La 4f": 0.062, "Co 3d": 0.41, "Cu 3d": 0.066, "C 2p": 0.053}}, "structure": {"cell": {"a": 5.324, "c": 3.617}, "sites": [["La", "2e", 0, 0.5, 0.5], ["Co", "1a", 0, 0, 0], ["Cu", "1c", 0.5, 0.5, 0], ["C", "1b", 0, 0, 0.5]], "relaxed_in": "r²SCAN", "starting_structure": "a calculated one from the Alexandria database"}, "ground_state": {"method": "r²SCAN", "program": "our DFT code", "energy_above_hull_meV_per_atom": 30, "magnetic_order": "antiferromagnetic"}, "notes_on_the_results": {"notes": ["Within 1.5 eV of the Fermi level the density of states, per eV and atom and averaged over about 0.1 eV, is highest (1.46) at −1.20 eV. It stays above half of that from −1.43 to −1.02 eV. Within 1.5 eV of the Fermi level it is lowest (0.43) at +0.05 eV."]}, "run_times": {"this_property": ["Our DFT code, r²SCAN single point with density of states (10 atoms, 245 k-points, 1,521-point k-mesh for the density of states, spin-polarised): 26 s on 16 vCPUs (AMD EPYC)."]}}